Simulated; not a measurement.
{"material": "amorphous As₁₃Te₈₇", "nominal_atomic_percent": {"As": 13.0, "Te": 87.0}, "how_its_cells_were_made": "A learned potential (a NEP) cooled 6 melts of about 100 atoms (starting temperature 1200 K) at 0.7 to 2.1 K/ps, under 0.3 GPa, and another, PET-MAD, annealed them. VASP, in r²SCAN+rVV10 without spin, then relaxed each glass's atoms and volume at 0 K. The melts were cooled under a load, which was chosen to bring six trial glasses near their measured densities. So fast a quench leaves more disorder than a real glass has, and the composition may really crystallise or unmix.", "cell": "Number 5 of 6. One cell's values scatter about the glass's.", "atoms_in_the_cell": {"As": 14, "Te": 89}, "structure": {"method": "A learned potential's quench, last relaxed in r²SCAN+rVV10 by our DFT code.", "cubic_cell_side_angstrom": 15.416, "positions_angstrom": {"As": [[6.51, 15.09, 14.07], [1.69, 4.75, 3.75], [1.98, 3.78, 1.47], [7.97, 0.58, 7.74], [14.26, 4.7, 12.49], [0.41, 11.65, 3.92], [11.12, 7.01, 11.38], [12.97, 9.16, 13.82], [9.37, 4.18, 13.64], [3.37, 10.33, 0.89], [9.42, 0.72, 12.1], [8.7, 7.55, 11.64], [10.46, 0.88, 8.2], [0.01, 12.95, 6.04]], "Te": [[12.9, 13.87, 2.72], [13.95, 1.1, 6.7], [13.7, 5.67, 14.81], [13.26, 11.12, 3.53], [1.42, 0.95, 11.97], [1.5, 5.95, 0.08], [8.38, 8.25, 9.12], [14.68, 1.85, 0.18], [5.23, 6.24, 12.68], [10.42, 4.38, 9.35], [13.11, 8.5, 7.71], [10.09, 9.02, 5.2], [5.91, 14.21, 11.67], [9.9, 6.07, 7.14], [7.15, 9.42, 2.73], [4.43, 4.54, 4.43], [3.19, 5.0, 7.52], [7.15, 9.66, 5.8], [0.75, 10.1, 1.04], [9.81, 10.42, 14.76], [12.11, 0.99, 0.88], [4.12, 11.36, 3.31], [14.97, 1.47, 3.84], [3.23, 12.53, 14.89], [9.14, 15.05, 1.22], [4.25, 2.76, 10.63], [13.54, 13.97, 9.25], [4.87, 0.95, 1.98], [7.99, 4.96, 11.38], [1.65, 8.89, 5.23], [0.19, 8.61, 13.32], [0.22, 12.07, 12.18], [10.98, 6.34, 13.99], [14.78, 10.12, 9.18], [6.23, 12.33, 15.22], [13.51, 1.54, 9.54], [5.46, 7.11, 3.05], [5.82, 7.21, 5.94], [7.26, 3.09, 7.84], [5.98, 6.82, 8.92], [4.74, 9.82, 8.9], [1.08, 6.63, 6.68], [12.81, 8.02, 4.35], [9.5, 14.18, 13.92], [8.84, 7.06, 2.56], [1.35, 11.15, 7.5], [7.58, 12.56, 8.43], [11.58, 7.52, 1.93], [2.16, 14.46, 5.83], [14.26, 4.02, 3.17], [4.43, 3.52, 13.86], [0.95, 7.58, 2.54], [1.65, 0.65, 8.04], [10.68, 13.89, 9.31], [9.19, 10.89, 12.08], [12.52, 11.55, 14.77], [7.85, 3.3, 4.73], [1.33, 13.95, 10.28], [12.03, 9.58, 11.39], [1.36, 3.94, 13.16], [3.97, 0.61, 14.75], [2.37, 4.86, 10.41], [0.74, 13.84, 2.51], [5.8, 13.43, 2.49], [13.53, 4.68, 6.12], [6.33, 11.52, 12.25], [12.99, 12.95, 11.85], [11.16, 10.49, 7.32], [13.26, 4.46, 8.94], [14.3, 0.62, 13.13], [4.55, 1.9, 7.96], [10.75, 4.07, 5.35], [8.23, 3.01, 1.84], [4.84, 12.68, 8.37], [2.74, 9.23, 10.68], [7.26, 2.03, 12.86], [10.79, 3.67, 1.13], [7.09, 6.45, 14.85], [7.88, 0.25, 5.12], [10.18, 12.94, 2.65], [11.38, 0.37, 5.81], [3.84, 8.78, 13.19], [14.93, 6.95, 11.21], [8.48, 12.8, 5.82], [0.33, 12.88, 15.2], [6.87, 9.25, 15.11], [4.65, 3.92, 1.54], [11.2, 2.63, 12.51], [2.14, 2.37, 4.71]]}}, "density": {"method": "The volume that VASP's r²SCAN+rVV10 gave after the learned potential's quench.", "known_error": "It was about 4% under the measured density in 32 chalcogenide glasses and films.", "g_per_cm3": 5.62}, "thermal_conductivity": {"method": "Calculated by the harmonic theory of Allen and Feldman, in r²SCAN+rVV10 without spin, by our plane-wave PAW DFT code. That relaxed the cell's atoms again at its volume, to 0.003 eV/Å, and found its force constants by perturbation theory, at 300 eV and Γ. They were interpolated to 4×4×4 wavevectors. The long-ranged forces of the Born charges are left out in this cell, where the filled and empty levels at that k-point, which may be a defect's, lie within 0.5 eV, and the levels there are smeared by 0.05 eV. A mode's diffusivity sums its couplings to the others by the heat flux, and we gave that sum's delta function a Gaussian's standard deviation of 0.25 meV, which is four spacings of the lower half of the modes. The modes have Bose–Einstein statistics, and the structure is frozen at every temperature. Anharmonicity, the long free paths of sound waves, any electrons' heat and a film's interfaces are left out.", "known_error": "It usually reads low, and it failed its check on changes. For about 35 chalcogenide glasses and films at room temperature, it gave a median of about 0.75 of the measured value, and 0.6 to 1.15 for eight in ten. Most bulk selenides read about 0.7, as did Ge₂Sb₂Te₅, the best-measured film, while one laboratory's films and two Te-rich glasses mostly read high. It followed the changes among bulk Ge–Ga–Se glasses, but among like tellurides it did worse than assuming none. Other temperatures are unchecked, and many such glasses soften or crystallise below 600 K.", "at_300_k_w_per_m_k": 0.14, "along_x_y_and_z_at_300_k_w_per_m_k": [0.137, 0.153, 0.129], "by_temperature_w_per_m_k": {"100 K": 0.132, "150 K": 0.137, "200 K": 0.139, "250 K": 0.139, "300 K": 0.14, "400 K": 0.14, "500 K": 0.14, "600 K": 0.141}}, "notes_on_the_results": {"remarks": ["1 of the 6 melts showed Bragg peaks at first, and ended amorphous only when cooled again, faster."]}, "run_times": ["r²SCAN+rVV10 relaxation, perturbation theory and Allen–Feldman sums in our DFT code (103 atoms): 3,593 s on 16 vCPUs (AMD EPYC)."]}